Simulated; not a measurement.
{"formula": "Mg3ZnO4", "space_group": "Pm-3m", "property": "point defect", "of": {"defect": "interstitial H"}, "method": {"name": "r²SCAN supercell at one k-point, searched from several starting structures in PBEsol, corrected for its size, and set against HSE06's band edges", "program": "VASP 6.6.1, with our DFT code for the band edges and the permittivity, and pydefect 0.10.1 for the correction", "known_error": "This sort of defect wasn't checked systematically, but donors' levels deeper than 0.1 eV were 0.4 eV from measured ones on average, and anion vacancies' 0.6 eV; formation energies were 0.5 eV off for Schottky and Frenkel pairs, nearly all in halides, and a like calculation of neutral oxygen vacancies was 0.8 eV off."}, "notes": ["Charges from +1 to −1 were calculated, in a supercell of 96 atoms whose images lie 10.3 Å apart. There, at one mean-value k-point, away from Γ, VASP relaxed twelve defect structures with PBEsol, and then, with r²SCAN, the best at each charge that the defect held. A relaxation stops, often at its first step in the second functional, once it is predicted to gain under 4 meV more in the first or 8 meV in the second, and that gain is counted. One that runs out of steps may have up to 50 meV left. The size correction (after Kumagai and Oba) uses a static permittivity of 12.3.", "H₂ is taken as no richer than at 1000 K and 1 bar, and all else is at 0 K. Steam and hydrogen's other gaseous compounds are counted only as solids at 0 K, so in a crystal that hydrogen reduces easily the true formation energy is higher.", "Only its likeliest places were calculated, so a lower one may have been missed. Only the nearest neighbours are listed, so longer bonds may be left out. HSE06 often makes so wide a gap too narrow, by a few tenths of an eV or, in the widest, by over 2 eV, so levels may lie further from one edge or both than is given, and one just inside the true gap may be missed. The edges' error also passes into the formation energies of charged states, and of those with a shallow or localised carrier.", "The remaining notes are on the crystal's structure and ground state.", "The gap in r²SCAN is typically 20 to 30% too narrow, by our tests."], "caution": "Some of these results are doubtful; see the notes after them.", "values": {"host_band_gap_eV": 4.2, "stable_charges": null, "transition_levels": [{"charges": "+1/0", "above_valence_band_eV": null, "below_conduction_band_eV": null}, {"charges": "0/-1", "above_valence_band_eV": null, "below_conduction_band_eV": null}], "formation_energy_with_fermi_level_at_valence_band_top_eV": {"+1": 0.08, "0": null, "-1": 7.49}, "formation_energy_with_fermi_level_in_mid_gap_eV": 2.18, "growth_for_these_energies": {"favours_the_defect": "most", "chemical_potentials_from_elements_at_0_K_eV": {"H": -0.71}, "in_equilibrium_with": ["H₂ gas at 1000 K and 1 bar"]}, "unpaired_electrons": {"+1": 0, "0": 1, "-1": 0}}, "structure": {"cell": {"a": 4.223}, "sites": [["Mg", "3c", 0, 0.5, 0.5], ["Zn", "1a", 0, 0, 0], ["O", "1b", 0.5, 0.5, 0.5], ["O", "3d", 0.5, 0, 0]], "relaxed_in": "r²SCAN", "starting_structure": "a calculated one from the Materials Project"}, "ground_state": {"method": "r²SCAN", "program": "our DFT code", "energy_above_hull_meV_per_atom": 22, "magnetic_order": "none"}, "notes_on_the_results": {"notes": ["Aligned by the mean electrostatic potential, HSE06's valence-band top lies 0.97 eV below r²SCAN's, and its conduction-band bottom 0.21 eV above r²SCAN's, whose gap is 3.02 eV with the supercell's settings. Unless it is said below, a deep level stays put while those edges move, so its depth changes by that edge's shift.", "At a charge of +1, it has 1 O at 0.97 Å. At a charge of −1, it has 1 Zn at 1.52 Å and 3 Mg at 1.90 to 1.93 Å. At a charge of 0 the defect has the localised electron. 26% of its orbital is on one Zn, with 18% on one O and 10% on one H nearby. The Zn's 5 bonds to O, of 1.93 to 2.14 Å, change by between −0.03 and +0.14 Å. Another bond of 0.97 Å, between one H and one O, lengthens by 0.19 Å.", "The following capture's numbers are only for information, and aren't settled, since the energy of one of its two charges isn't. At a charge of 0 the defect can capture a hole from the valence-band top, which frees 3.65 eV. The atoms then move, by 2.2 amu^½ Å in mass-weighted distance, and give 1.64 eV to phonons, so the emission peaks at 2.00 eV. Of that relaxation, 0.40 eV is the correction for the cell's size, mostly for the ions' polarisation beyond it. The motion and its forces are only those within the cell. By the forces that set off that motion, the phonons' mean energy is 167 meV, and so the Huang–Rhys factor is 9.9. That makes the band 1.23 eV wide at half its height in the cold, and 1.23 eV at 300 K. The two states' parabolas cross 0.61 eV up, which is the classical barrier to capture without light. Any error in HSE06's gap passes into these energies.", "At a charge of 0 the electron is loosely trapped. In our tests such ones came out up to 1.1 eV deeper than in HSE06, so that charge's energy and levels aren't settled.", "These numbers aren't settled, and are only for information. The charges that came out stable are +1, 0 and −1. With the Fermi level at the valence-band top, the formation energy came out at 3.72 eV at a charge of 0. A localised carrier's energy is from an orbital of the distorted cell without it, and moves with its band edge from r²SCAN to HSE06. Counted from the valence-band top, the runs put the level (+1/0) at 3.65 eV and the level (0/−1) at 3.77 eV."]}, "run_times": {"this_property": ["Our DFT code, r²SCAN single point (8 atoms, 128 k-points): 4 s on 4 vCPUs (AMD EPYC).", "Our DFT code, HSE06 single point with band energies (8 atoms, 5×5×5 k-mesh, bands at 1 k-point): 11 s on 16 vCPUs (AMD EPYC).", "Our DFT code, r²SCAN single point with band energies (8 atoms, 256 k-points, bands at 4 k-points): 3 s on 4 vCPUs (Intel Xeon 6975P-C).", "Our DFT code, r²SCAN DFPT Γ-point phonons, permittivity and Born charges with their ground state (8 atoms, 128 k-points, further k-points of its own for the field's response): 25 s on 4 vCPUs (Intel Xeon 6975P-C).", "pydefect, finite-size charge corrections, 16 runs: 2 s each on 4 vCPUs (Intel Xeon), summing to 32 s.", "Its runs, timed or not, include those on the perfect crystal, and any on an element, but not those behind its hull of competing phases."]}}